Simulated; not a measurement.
{"formula": "Cr3GaC", "space_group": "Pm-3m", "property": "plasma frequency and Fermi velocity", "method": {"name": "r²SCAN", "program": "The DFT code and BoltzTraP2 26.3.1", "known_error": "In our tests on 28 metals, its plasma frequencies missed the measured ones by 13% in the median and were mostly too high, most of all in the magnets Fe and FeSn, at 1.7 and 2.6 times the measured."}, "notes": ["BoltzTraP2 interpolated the bands from 140 irreducible k-points. The sums over the Fermi surface are at 300 K, without spin–orbit coupling. The plasma frequency is Drude's, unscreened. All electrons are taken to have one mean free path λ, which isn't calculated. Correlations that make electrons heavier are left out.", "These are the figures of the magnetic order that is given, and can change much with that order.", "The remaining notes are on the crystal's structure and ground state.", "r²SCAN puts the magnetic metals Cr, Fe and Co too low in energy beside many of their compounds, so one that has been made can seem unstable, most of all where that element is among its competing phases.", "r²SCAN can give a metal moments that are too large, or that the real one lacks, and can choose the wrong order."], "values": {"plasma_frequency_eV": 3.05, "rms_fermi_velocity_1e5_m_per_s": 3.28, "resistivity_times_mean_free_path_1e-16_ohm_m2": 17.6, "spin_polarisation_of_current_percent": -34}, "structure": {"cell": {"a": 3.952}, "sites": [["Cr", "3c", 0, 0.5, 0.5], ["Ga", "1a", 0, 0, 0], ["C", "1b", 0.5, 0.5, 0.5]], "relaxed_in": "r²SCAN", "starting_structure": "a calculated one from the Alexandria database"}, "ground_state": {"method": "r²SCAN", "program": "dft", "energy_above_hull_meV_per_atom": 81, "magnetic_order": "ferromagnetic"}, "notes_on_the_results": {"notes": ["The mean plasma frequency is 1.75 eV for the majority spin and 2.50 eV for the minority spin, which add in squares. In these sums the two spins have 0.20 and 0.21 states per eV and atom, with root-mean-square velocities of 2.68 and 3.78 × 10⁵ m/s. With one relaxation time, the current's spin polarisation is 34%, in favour of the minority spin."]}, "run_times": {"this_property": ["r²SCAN single point with band energies, 2 runs (5 atoms, 2,048 k-points, spin-polarised): 13 s (bands at 60 k-points) and 17 s (bands at 140 k-points) on 4 vCPUs (AMD EPYC).", "r²SCAN single point with band energies (5 atoms, 2,048 k-points, bands at 320 k-points, spin-polarised): 12 s on 16 vCPUs (AMD EPYC).", "BoltzTraP2, band interpolation and Boltzmann transport, 2 runs (5 atoms, 6 bands): 4 s (60 irreducible k-points) and 5 s (140 irreducible k-points) on 4 vCPUs (Intel Xeon).", "Together these used 5.8 vCPU-minutes."]}}